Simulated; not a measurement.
{"formula": "SrMgPd", "space_group": "Pnma", "property": "vacancy", "of": {"defect": "Mg vacancy", "charge": 0}, "method": {"name": "r²SCAN supercell, relaxed in a fixed cell", "program": "dft", "known_error": "In 25 pure metals the vacancy's energy was 0.3 eV from the measured one on average and up to 1.1 eV off; no alloy or metallic compound was checked, and of magnetic compounds only two oxides, whose O vacancies were 0.3 and 0.9 eV too high."}, "notes": ["It is in a supercell of 48 atoms that repeats every 11.7 Å.", "In the compound the chemical potential of Mg is at most its element's, and wherever it is lower, the vacancy costs less by as much."], "values": {"formation_energy_with_its_atom_put_in_its_element_eV": 1.2, "the_same_with_no_atom_moved_eV": 1.5, "element_as": "hcp Mg (space group P6_3/mmc)", "change_of_net_moment_muB": 0.0}, "structure": {"cell": {"a": 7.646, "b": 4.453, "c": 8.794}, "sites": [["Sr", "4c", 0.0292, 0.25, 0.1782], ["Mg", "4c", 0.135, 0.25, 0.5593], ["Pd", "4c", 0.2797, 0.25, 0.8814]], "relaxed_in": "r²SCAN", "starting_structure": "a calculated one from the Materials Cloud three-dimensional crystals database, as copied in the data set Massive Atomic Diversity"}, "ground_state": {"method": "r²SCAN", "program": "dft", "energy_above_hull_meV_per_atom": 0, "magnetic_order": "none"}, "notes_on_the_results": {"notes": ["Relaxing moves the nearest atoms: 4 Pd by 0.13 to 0.33 Å outwards; 2 Mg by under 0.01 Å.", "A learned potential (PET-OMat) gave DFT its first guess, and found no other low minimum by pushing the atoms around this vacancy. From the undistorted crystal, DFT reached the same energy."]}, "run_times": {"this_property": ["The learned potential PET-OMat, relaxations of a supercell with a vacancy (47 atoms, 1 defect position): 27 s on 16 vCPUs (AMD EPYC).", "r²SCAN relaxation in a fixed cell, 3 runs (16 k-points, 4 steps): from 38 s to 53 s (both of those: 47 atoms) on 16 vCPUs (AMD EPYC), summing to 2.1 min.", "r²SCAN single point, 7 runs: from 15 s (12 atoms, 500 k-points) to 2.4 min (47 atoms, 5×5×5 k-mesh) on 16 vCPUs (AMD EPYC), summing to 8.2 min.", "r²SCAN single point (12 atoms, 64 k-points): 12 s on 4 vCPUs (AMD EPYC).", "Together these used 2.9 vCPU-hours.", "Its runs, timed or not, include those on the perfect crystal, but not any shared ones behind its element's energy."]}}